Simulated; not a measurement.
{"formula": "SnSeS", "space_group": "P3m1", "property": "point defect", "of": {"defect": "S on Sn's site"}, "method": {"name": "HSE06 supercell at one k-point, with the atoms held where r²SCAN+rVV10 left them after a search in PBEsol, and corrected for its size", "program": "VASP 6.6.1, with our DFT code for the band gap and the permittivities, and pydefect 0.10.1 for the correction"}, "notes": ["Charges from +2 to 0 were calculated, in a supercell of 54 atoms whose images lie 11.2 Å apart. There, at one mean-value k-point, away from Γ, VASP relaxed ten defect structures with PBEsol, and then, with r²SCAN+rVV10, the best at each charge that the defect held. A relaxation stops, often at its first step in the second functional, once it is predicted to gain under 4 meV more in the first or 8 meV in the second, and that gain is counted. One that runs out of steps may have up to 50 meV left. The size correction (after Kumagai and Oba) uses a static permittivity of 6.7 to 19.0 by axis.", "Only the nearest neighbours are listed, so longer bonds may be left out.", "The remaining notes are on the crystal's structure and ground state.", "The gap in r²SCAN+rVV10 is typically 20 to 30% too narrow, by our tests.", "With spin–orbit coupling a gap in r²SCAN+rVV10 is usually too narrow, so it needn't be nearer the real one than the gap without."], "caution": "Some of these results are doubtful; see the notes after them.", "structure": {"cell": {"a": 3.744, "c": 6.097}, "sites": [["Sn", "1a", 0, 0, 0], ["Se", "1b", "1/3", "2/3", 0.2611], ["S", "1c", "2/3", "1/3", 0.7624]], "relaxed_in": "r²SCAN+rVV10", "starting_structure": "a calculated one from the Materials Project"}, "values": {"host_band_gap_eV": 1.62, "stable_charges": [0], "further_charges_may_be_stable": true, "transition_levels": []}, "ground_state": {"method": "r²SCAN+rVV10", "program": "our DFT code", "energy_above_hull_meV_per_atom": 14, "magnetic_order": "none"}, "notes_on_the_results": {"notes": ["VASP then ran HSE06 on one of the defect's structures and on the perfect cell, with the atoms held. Those are the states that were stable in r²SCAN or might become so, and the hybrid hasn't tested any other charge. The valence-band top is the perfect cell's highest level, moved by r²SCAN's step from its k-point to the true top, and the gap of 1.6 eV is HSE06's by our DFT code. These values leave out spin–orbit coupling, which narrows the ground state's gap by 0.12 eV.", "The defect is neutral at every Fermi level, with no level found in the gap. No positive state was found to be stable in the gap. No negative state was found to be stable in the gap.", "Counting from the valence-band top, the study from r²SCAN+rVV10's energies, in the same gap, has no level in the gap.", "At a charge of 0, it has 3 Se at 2.43 to 2.46 Å and 3 S at 2.68 to 2.71 Å, where Sn had 3 S at 2.60 Å and 3 Se at 2.68 Å.", "At a charge of 0, HSE06 leaves a force of 0.8 eV/Å, net of any in the perfect cell, on an atom, so that state might gain up to some tenths of an eV by relaxing.", "No run was made at a negative charge, since the search stops where PBEsol shows no level of the defect's own for more electrons, so such a state isn't ruled out.", "The remaining notes are on the crystal's structure and ground state.", "Another structure of this formula, one from OQMD in space group Pmn2_1, lies 9 meV per atom below the crystal."], "on_the_method": {"known_error": "This sort of defect wasn't checked systematically, but donors' levels deeper than 0.1 eV were 0.3 eV from measured ones on average, and anion vacancies' 0.5 eV."}}, "run_times": {"this_property": ["Our DFT code, r²SCAN single point, 2 runs (3 atoms): 6 s (144 k-points) and 11 s (600 k-points) on 4 vCPUs (AMD EPYC).", "Our DFT code, r²SCAN single point with band energies, 3 runs (3 atoms, 144 k-points): from 6 s (bands at 35 k-points) to 8 s (bands at 127 k-points) on 4 vCPUs (AMD EPYC), summing to 20 s.", "Our DFT code, HSE06 single point with band energies (3 atoms, 243 k-points, bands at 5 k-points): 41 s on 16 vCPUs (Intel Xeon).", "Our DFT code, r²SCAN single point with band energies (3 atoms, 288 k-points, bands at 4 k-points): 4 s on 4 vCPUs (Intel Xeon).", "Our DFT code, r²SCAN DFPT Γ-point phonons, permittivity and Born charges with their ground state (3 atoms, 243 k-points, further k-points of its own for the field's response): 44 s on 4 vCPUs (Intel Xeon).", "pydefect, finite-size charge corrections, 5 runs: 2 to 3 s each on 4 vCPUs (AMD EPYC), summing to 13 s.", "Its runs, timed or not, include those on the perfect crystal, and the semilocal search for the defect's structures."]}}